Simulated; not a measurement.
{"formula": "GaV4S8", "space_group": "F-43m", "property": "the elastic constants, and the bulk, shear and Young's moduli", "method": {"name": "small strains, starting from the crystal as relaxed in vdW-DF2", "program": "VASP 6.6.1", "run_in": "vdW-DF2", "as_run": ["VASP strained the relaxed crystal, in vdW-DF2."], "in_general": "The cell is strained slightly along each independent direction, its atoms are relaxed, and the elastic constants are read from the stresses, in the ground state's own method and magnetic order. The moduli are Hill's means for a dense polycrystal at 0 K. They say how a perfect crystal gives at first, and nothing of when it yields or breaks. Our DFT code, VASP or ABINIT gives the forces and stresses, and our own scripts fit the constants to them. Outside our DFT code they also relax the atoms, and they correct VASP's stress for its cutoff.", "caveats": ["The ground state's runs didn't search the filling of the open d or f shell, so a state of lower energy, perhaps with a gap, may have been missed."]}, "notes": ["VASP strained the relaxed crystal, in vdW-DF2."], "structure": {"cell": {"a": 10.007}, "sites": [["Ga", "4a", 0, 0, 0], ["V", "16e", 0.3936, 0.3936, 0.3936], ["S", "16e", 0.1359, 0.1359, 0.1359], ["S", "16e", 0.6267, 0.6267, 0.6267]], "relaxed_in": "vdW-DF2", "starting_structure": "a measured one from the Crystallography Open Database"}, "values": {"bulk_modulus_in_GPa": 63, "shear_modulus_in_GPa": 40, "Young's_modulus_in_GPa": 99}, "notes_on_the_results": {"notes": ["Elastic constants in GPa (atoms relaxed under strains of about 2%): C₁₁ = 105, C₁₂ = 42.6, C₄₄ = 46.9.", "A polycrystal, by Hill's mean: bulk modulus 63.5 GPa, shear modulus 39.9 GPa, Young's modulus 98.9 GPa, Poisson's ratio 0.24."]}, "run_times": {"this_calculation": ["The learned potential PET-OMat, finite-difference Hessian to precondition DFT's relaxation, 3 runs (13 atoms): 14 to 15 s each on 4 vCPUs (AMD EPYC), summing to 44 s.", "VASP, vdW-DF2 relaxation in a fixed cell for the elastic constants, 3 runs (13 atoms, 8×8×8 k-mesh, spin-polarised): from 7.4 min (4 steps) to 50 min (5 steps) on 16 vCPUs, summing to 1.7 h.", "Together these used 27 vCPU-hours."]}}